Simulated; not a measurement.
{"formula": "Cs8Au4HBr3", "space_group": "R-3m", "property": "Bader charges", "method": {"name": "r²SCAN+rVV10, with Bader's analysis of the density", "program": "our DFT code", "known_error": "In our tests on over 100 crystals, our DFT code's and VASP's mean charges of an element differed by 0.01 e in the median, and by about 0.3 e at most, in perchlorates, where our DFT code's match a calculation with all the electrons."}, "notes": ["A Bader charge is not an oxidation state: in a salt it's usually smaller, and in an alloy it also counts how the atoms share the space.", "Our own script averages the atoms' charges, and gives any maximum of the density on a bond between two like atoms of a non-metal or metalloid to those atoms.", "The values leave out spin–orbit coupling.", "The remaining notes are on the crystal's structure and ground state.", "In our tests on compounds of Rh, Ir, Pd, Pt or Au with oxygen or a halogen, the gap in r²SCAN+rVV10 was typically 30 to 50% narrower than HSE06's, which may itself be too wide."], "values": {"mean_charges_e": {"Cs": 0.8, "Au": -0.78, "H": -0.77, "Br": -0.83}, "mean_basin_volumes_Å3": {"Cs": 41.1, "Au": 51.1, "H": 27.6, "Br": 47.2}}, "structure": {"cell": {"a": 10.013, "c": 24.85}, "sites": [["Cs", "6c", 0, 0, 0.2506], ["Cs", "18h", 0.1599, 0.8401, 0.5803], ["Au", "3a", 0, 0, 0], ["Au", "9e", 0.5, 0, 0], ["H", "3b", 0, 0, 0.5], ["Br", "9d", 0.5, 0, 0.5]], "relaxed_in": "r²SCAN+rVV10", "starting_structure": "a calculated one from the Alexandria database"}, "ground_state": {"method": "r²SCAN+rVV10", "program": "our DFT code", "energy_above_hull_meV_per_atom": 84, "magnetic_order": "none"}, "notes_on_the_results": {"notes": ["The basins leave out 2% of the cell, where the density is under 0.001 electrons per bohr³."]}, "run_times": {"this_property": ["Our DFT code, r²SCAN+rVV10 single point with Bader charges (16 atoms, 4×4×4 k-mesh): 84 s on 4 vCPUs (Intel Xeon)."]}}